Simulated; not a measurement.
{"formula": "Y6SnTe2Se3", "space_group": "C2/m", "property": "relaxed structure and formation energy", "method": {"name": "r²SCAN+rVV10", "program": "dft"}, "notes": ["A learned potential took the relaxation's first steps, and DFT finished it. No distortion of lower symmetry was looked for, except any that an order of spins or orbitals brings, so the crystal may be unstable against one.", "The values with spin–orbit coupling rest on a further run, with no atom moved. All the others leave it out.", "The hull is built from a list of measured and predicted phases of these elements, in the same method. Most of those were relaxed by a learned potential and then loosely by DFT, which in a few left the potential's cell as it was.", "In our tests the cohesive energies of 22 transition metals missed by 0.4 eV per atom on average, and a compound carries its elements' errors in proportion.", "The states at the Fermi level are averaged over about 0.1 eV.", "A label such as Y1 counts that element's sites, in the structure's order.", "Our list of phases has no other structure of this formula, so none was compared."], "values": {"formation_energy_eV_per_atom": -1.719, "energy_above_hull_meV_per_atom": 25, "cohesive_energy_eV_per_atom": 5.27, "band_gap_eV": 0.0, "states_at_fermi_level_per_eV_per_atom": 0.39, "unenhanced_sommerfeld_coefficient_mJ_per_K2_per_mol_of_atoms": 0.93, "density_g_per_cm3": 5.99, "volume_Å3_per_atom": 26.45, "magnetic_order": "none", "formation_energy_with_spin_orbit_eV_per_atom": -1.716, "band_gap_with_spin_orbit_eV": 0.0, "states_at_fermi_level_with_spin_orbit_per_eV_per_atom": 0.39, "dimensions_of_bonding": 3, "is_polar": false, "nearest_neighbours_Å": {"Y–Se": 2.86, "Y–Sn": 3.0, "Y–Te": 3.1}, "neighbours": {"Y1": "3 Se (2 at 2.90 and 1 at 2.97 Å), 1 Sn at 3.00 Å and 2 Te at 3.10 Å", "Y2": "3 Se (1 at 2.86, 1 at 2.87 and 1 at 2.93 Å), 1 Sn at 3.00 Å and 2 Te at 3.10 Å", "Sn": "6 Y at 3.00 Å [octahedron, angles 85 to 95°]", "Te": "6 Y at 3.10 Å", "Se1": "6 Y (4 at 2.87 and 2 at 2.97 Å)", "Se2": "6 Y (2 at 2.86, 2 at 2.90 and 2 at 2.93 Å)"}, "shortest_distances_of_other_pairs_Å": {"Y–Y": 3.87}, "lowest_mixture_of_other_formulas": [{"formula": "Y2TeSe", "space_group": "P6_3/mmc", "share_of_atoms": 0.462, "formation_energy_eV_per_atom": -1.85, "structure_is_by_analogy": true}, {"formula": "Y5Se6", "space_group": "C2/m", "share_of_atoms": 0.211, "formation_energy_eV_per_atom": -2.163, "structure_is_from": "Alexandria"}, {"formula": "Y5Sn3Se", "space_group": "P6_3/mcm", "share_of_atoms": 0.173, "formation_energy_eV_per_atom": -1.234, "structure_is_by_analogy": true}, {"formula": "Y3SnTe2", "space_group": "C2/c", "share_of_atoms": 0.154, "formation_energy_eV_per_atom": -1.426, "structure_is_from": "Alexandria"}], "energy_above_that_mixture_meV_per_atom": 25}, "structure": {"cell": {"a": 7.294, "b": 12.608, "c": 7.315, "beta": 109.33}, "sites": [["Y", "4i", 0.2304, 0, 0.7275], ["Y", "8j", 0.2499, 0.3388, 0.7298], ["Sn", "2a", 0, 0, 0], ["Te", "4g", 0, 0.334, 0], ["Se", "2d", 0, 0.5, 0.5], ["Se", "4h", 0, 0.1711, 0.5]], "relaxed_in": "r²SCAN+rVV10", "before_relaxation": {"source": "a calculated one from the Alexandria database", "space_group": "C2/m", "cell": {"a": 7.333, "b": 12.675, "c": 7.375, "beta": 109.29}, "sites": [["Y", "4i", 0.23, 0, 0.7266], ["Y", "8j", 0.249, 0.3387, 0.7282], ["Sn", "2a", 0, 0, 0], ["Te", "4g", 0, 0.334, 0], ["Se", "2d", 0, 0.5, 0.5], ["Se", "4h", 0, 0.1708, 0.5]]}}, "notes_on_the_results": {"notes": ["Through its 2 Te and 3 Se, each Y shares edges with 8 Y, and corners with 9 Y (Y–Se/Te–Y 90 to 180°). That count leaves out Sn.", "The formation energy is relative to hcp Y (ferromagnetic in r²SCAN+rVV10, unlike the real metal; the moments lower that metal by about 40 meV per Y atom), grey Sn, trigonal Te and trigonal Se.", "No lower state came from starting with parallel spins."], "on_the_method": {"known_error": "On compounds with a large volume per atom in our tests, it missed measured formation enthalpies by 0.06 eV per atom and volumes by 1.7% on average. Its competing phases and elements may have used any of our builds. Put on one zero, their energies agreed within 0.13 meV per atom in nine of ten, but about one magnetic run in fifty ended in another state."}}, "run_times": {"relaxation_and_ground_state": ["The learned potential PET-MAD, first guess at the structure, which DFT may not use (12 atoms): 13 s on 4 vCPUs (AMD EPYC).", "r²SCAN+rVV10 single point, 2 runs (12 atoms): 15 s (96 k-points, light settings) and 18 s (30 k-points, spin-polarised) on 4 vCPUs (AMD EPYC).", "r²SCAN+rVV10 single point, 3 runs (12 atoms): from 6 s (96 k-points, spin-polarised, light settings) to 14 s (288 k-points) on 16 vCPUs (AMD EPYC), summing to 29 s.", "r²SCAN+rVV10 relaxation (12 atoms, 5×5×5 k-mesh, 5 steps): 14 s on 16 vCPUs (AMD EPYC).", "r²SCAN+rVV10 single point with band energies (12 atoms, 160 k-points, bands at 241 k-points): 22 s on 16 vCPUs (AMD EPYC).", "r²SCAN+rVV10 single point with density of states (12 atoms, 63 k-points, 504-point k-mesh for the density of states): 21 s on 16 vCPUs (AMD EPYC).", "r²SCAN+rVV10+SOC single point with density of states (12 atoms, 63 k-points, 504-point k-mesh for the density of states): 46 s on 16 vCPUs (AMD EPYC).", "Together these used 38 vCPU-minutes."]}}